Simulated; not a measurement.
{"subject": "Diffusion of Cl along the Σ3 (110) twist boundary of W (bcc)", "series": ["Solutes and the host's own atoms diffusing along the Σ3 (110) twist boundary of W (bcc), in which the moving element changes", "Diffusion of Cl along grain boundaries of W (bcc), in which the boundary changes", "Diffusion of Cl along the Σ3 (110) twist boundary of metals, in which the host changes"], "method": "Plane-wave PAW r²SCAN, at a cutoff of 360 eV, with no spin–orbit coupling, zero-point energy, tunnelling or entropy. The periodic cell has 156 sites and one defect, 9.5 Å from its images. Its size is fixed, as are the atoms at its second boundary, 15.9 Å away on one side and 13.4 Å on the other side. The perfect crystal's cell has 128 sites, and meshes that are about as dense. A learned potential proposed the defect's forms and the hops between them, some of several atoms at once, within about 4.5 Å of the boundary. An optimiser of ours then relaxed on r²SCAN's forces the forms that might be lowest, and the forms and saddles of the lowest routes, aiming at 0.03 eV/Å, on 4 k-points and with a Gaussian smearing of 0.25 eV. Those runs had no spin. It passed by those of the host's hops that the potential, corrected by the case's DFT results, put about 0.3 eV or more under their route's top. Hops in which atoms pass from site to site in a ring round the cell were left out. Each relaxed hop was traced from end to end, in steps that move no atom by more than about 1 Å, so a short one may have no points but its ends and its top. No frequencies were calculated. Each energy is a single point on 25 k-points, with a search for lower electronic states, extrapolated from a smearing of 0.15 eV. There the program solves a few k-points and interpolates to the rest, and the search's trials take a coarser mesh. The other methods are such single points on r²SCAN's deciding structures, on 25 k-points, scaled to their own volume of W: PBEsol (390 eV, lengths × 0.9952) and RPBE (390 eV, lengths × 1.0091). Lengths, charges and moments are r²SCAN's. A route is a chain of hops that carries Cl on without end, at least partly along the named direction, and its migration barrier is its highest point over that defect's lowest form. A guest and its vacancy or extra atom travel together, within about half the cell's width, so routes on which they part are left out. Each activation energy counts from the lowest state in its own cell, so where the boundary binds the mover it can have a higher one than the crystal and still carry more. An activation energy adds the cost of forming that defect from the lowest state of Cl in the same cell, with the host's atoms taken from or given to the perfect crystal.", "known_errors": "In random cases without a gap, a second search, twice as hard and on another potential, changed the easiest direction's value by 0.03 eV on average (2% of the mean value), and by over 0.1 eV in 4 of 32, and the other direction's by 0.02 eV on average (1% of the mean value), and by over 0.1 eV in 3 of 32. In tests, mostly of metals' grain boundaries, a new search in a cell of about twice the area changed the easiest direction's value by 0.15 eV on average (8% of the mean value), and by over 0.1 eV in 7 of 12, and the other direction's by 0.13 eV on average (6% of the mean value), and by over 0.1 eV in 3 of 11. One ordered boundary or interface at 0 K isn't a real one, which is more disordered and has many routes.", "lab_check": "This sort missed its lab check, of activation energies in metals. Differences between guests in one metal were off by 0.41 eV, or 148% of their measured size. Differences between metals' self-diffusion were off by 0.50 eV, or 54% of their measured size. Most guests' measurements are of the triple product, which includes segregation, and were compared with the route's top over the guest in the perfect crystal. The median of three of our higher-energy boundaries stood for a polycrystal. Each was taken in its easiest direction, though a real polycrystal needs the harder ones too.", "clean_boundary": {"method": "r²SCAN", "crystal": "bcc", "sigma": 3, "disorientation_deg": 60.0, "energy_J_m2": 0.885, "excess_volume_A": 0.08, "work_of_separation_J_m2": 6.17, "roomiest_hole_radius_A": 1.96, "roomiest_hole_radius_in_the_bulk_A": 1.77, "repeat_in_coincidence_cells": 1, "found_by": "A search of 3,055 trials on interatomic potentials, ranked by the learned PET-MAD, varied the grains' slide, the boundary's number of atoms and its repeat, at the crystal's composition. r²SCAN relaxed the lowest candidates, and this is the lowest of those that ended soundly, or the simplest that ties with it."}, "in_the_perfect_crystal": [{"defect": "Cl on a site", "searched": {"PET-MAD": {"starts": 5, "forms": 1}, "r²SCAN": {"forms": 1}}, "forms": [{"form": "A", "Cl": {"neighbours_A": {"W": [2.47, 2.47, 2.47, 2.47, 2.69]}, "next_atom_beyond_those_A": 3.11, "Voronoi_volume_A3": 15.8, "from_the_nearest_W_site_A": 0.56, "Bader_charge_e": -0.8}, "over_the_lowest_form_eV": {"r²SCAN": 0.0}}], "lowest_form_over_the_lowest_state_of_Cl_here_eV": {"r²SCAN": 0.0, "PBEsol": 0.0, "RPBE": 0.0}}, {"defect": "Cl in place of W, with one W vacancy", "searched": {"PET-MAD": {"starts": 27, "forms": 11, "paths": 104}, "r²SCAN": {"forms": 2, "paths": 1}}, "forms": [{"form": "A", "Cl": {"neighbours_A": {"W": [2.64, 2.64, 2.64, 2.64, 2.64, 2.65]}, "next_atom_beyond_those_A": 3.46, "Voronoi_volume_A3": 19.5, "from_the_nearest_W_site_A": 1.37, "Bader_charge_e": -0.74}, "emptiest_W_site_before_it_was_emptied": {"neighbours_A": {"W": [2.74, 2.74, 2.74, 2.74, 2.74, 2.74, 2.74, 2.74, 3.17, 3.17, 3.17, 3.17, 3.17, 3.17]}, "next_atom_beyond_those_A": 4.48, "Voronoi_volume_A3": 15.9}, "nearest_atom_to_that_site_now_A": 1.37, "Cl_to_that_A": 1.37, "over_the_lowest_form_eV": {"r²SCAN": 0.0}}, {"form": "B", "Cl": {"neighbours_A": {"W": [2.43, 2.43, 2.48, 2.49, 2.62]}, "next_atom_beyond_those_A": 3.14, "Voronoi_volume_A3": 15.8, "from_the_nearest_W_site_A": 0.64, "Bader_charge_e": -0.81}, "emptiest_W_site_before_it_was_emptied": {"neighbours_A": {"W": [2.74, 2.74, 2.74, 2.74, 2.74, 2.74, 2.74, 2.74, 3.17, 3.17, 3.17, 3.17, 3.17, 3.17]}, "next_atom_beyond_those_A": 4.48, "Voronoi_volume_A3": 15.9}, "nearest_atom_to_that_site_now_A": 2.72, "Cl_to_that_A": 4.02, "over_the_lowest_form_eV": {"r²SCAN": 1.67}}], "lowest_form_over_the_lowest_state_of_Cl_here_eV": {"r²SCAN": 1.75, "PBEsol": 1.97, "RPBE": 1.64}, "main_hops": [{"hop": 1, "between_forms": ["A", "B"], "atoms_that_move_A": [["W", 2.74], ["Cl", 1.1]], "Cl_at_the_top": {"neighbours_A": {"W": [2.45, 2.48, 2.49, 2.52]}, "next_atom_beyond_those_A": 2.85, "Voronoi_volume_A3": 16.8, "Bader_charge_e": -0.78}, "top_over_its_two_ends_eV": {"r²SCAN": [2.94, 1.27]}, "top_over_the_lowest_form_eV": {"r²SCAN": 2.94}}], "lowest_route_in_any_direction": {"hops_in_a_repeat": 4, "repeat_A": 3.17, "highest_hop": 1, "migration_barrier_eV": {"r²SCAN": 2.94, "PBEsol": 2.6, "RPBE": 2.6}}}, {"defect": "Cl as an interstitial, or on a site beside an interstitial W atom", "searched": {"PET-MAD": {"starts": 34, "forms": 1, "paths": 37}, "r²SCAN": {"forms": 1, "paths": 1}}, "forms": [{"form": "A", "Cl": {"neighbours_A": {"W": [2.15, 2.15, 2.15, 2.16]}, "next_atom_beyond_those_A": 2.84, "Voronoi_volume_A3": 12.2, "from_the_nearest_W_site_A": 1.74, "Bader_charge_e": -1.09}, "over_the_lowest_form_eV": {"r²SCAN": 0.0}}], "lowest_form_over_the_lowest_state_of_Cl_here_eV": {"r²SCAN": 3.86, "PBEsol": 3.94, "RPBE": 3.78}, "main_hops": [{"hop": 1, "between_forms": ["A", "A"], "atoms_that_move_A": [["Cl", 1.12]], "Cl_at_the_top": {"neighbours_A": {"W": [2.13, 2.13, 2.15, 2.39, 2.41]}, "next_atom_beyond_those_A": 2.93, "Voronoi_volume_A3": 12.5, "Bader_charge_e": -1.08}, "top_over_its_two_ends_eV": {"r²SCAN": [0.11, 0.11]}, "top_over_the_lowest_form_eV": {"r²SCAN": 0.11}}], "lowest_route_in_any_direction": {"hops_in_a_repeat": 4, "repeat_A": 3.17, "highest_hop": 1, "migration_barrier_eV": {"r²SCAN": 0.11, "PBEsol": 0.08, "RPBE": 0.09}}}], "at_the_boundary": [{"defect": "Cl on a site", "searched": {"PET-MAD": {"starts": 28, "forms": 12}, "r²SCAN": {"forms": 4}}, "forms": [{"form": "A", "Cl": {"height_A": 0.71, "neighbours_A": {"W": [2.39, 2.44, 2.47, 2.48]}, "next_atom_beyond_those_A": 3.05, "Voronoi_volume_A3": 16.2, "from_the_nearest_W_site_A": 0.6, "Bader_charge_e": -0.79}, "over_the_lowest_form_eV": {"r²SCAN": 0.0}}], "lowest_form_over_the_lowest_state_of_Cl_here_eV": {"r²SCAN": 0.0, "PBEsol": 0.0, "RPBE": 0.0}}, {"defect": "Cl in place of W, with one W vacancy", "searched": {"PET-MAD": {"starts": 292, "forms": 212, "paths": 1258}, "r²SCAN": {"forms": 37, "paths": 19, "further_tops_looked_at": 40}}, "forms": [{"form": "A", "Cl": {"height_A": 0.08, "neighbours_A": {"W": [2.35, 2.35, 2.52, 2.53]}, "next_atom_beyond_those_A": 3.36, "Voronoi_volume_A3": 20.1, "from_the_nearest_W_site_A": 1.49, "Bader_charge_e": -0.73}, "emptiest_W_site_before_it_was_emptied": {"height_A": 1.12, "neighbours_A": {"W": [2.72, 2.72, 2.72, 2.73, 2.74, 2.74, 2.76, 2.8, 3.15, 3.16, 3.17, 3.17, 3.21]}, "next_atom_beyond_those_A": 3.87, "Voronoi_volume_A3": 16.1}, "nearest_atom_to_that_site_now_A": 1.5, "Cl_to_that_A": 1.5, "over_the_lowest_form_eV": {"r²SCAN": 0.0}}, {"form": "B", "Cl": {"height_A": 0.91, "neighbours_A": {"W": [2.55, 2.57, 2.65, 2.67, 2.77, 2.79]}, "next_atom_beyond_those_A": 3.34, "Voronoi_volume_A3": 19.6, "from_the_nearest_W_site_A": 1.34, "Bader_charge_e": -0.74}, "emptiest_W_site_before_it_was_emptied": {"height_A": 1.12, "neighbours_A": {"W": [2.72, 2.72, 2.72, 2.73, 2.74, 2.74, 2.76, 2.8, 3.15, 3.16, 3.17, 3.17, 3.21]}, "next_atom_beyond_those_A": 3.87, "Voronoi_volume_A3": 16.1}, "nearest_atom_to_that_site_now_A": 1.41, "Cl_to_that_A": 1.41, "over_the_lowest_form_eV": {"r²SCAN": 0.03}}, {"form": "C", "Cl": {"height_A": 0.67, "neighbours_A": {"W": [2.49, 2.52, 2.53, 2.59, 2.84, 2.91, 3.09]}, "next_atom_beyond_those_A": 3.36, "Voronoi_volume_A3": 19.2, "from_the_nearest_W_site_A": 1.45, "Bader_charge_e": -0.75}, "emptiest_W_site_before_it_was_emptied": {"height_A": 1.12, "neighbours_A": {"W": [2.72, 2.72, 2.72, 2.73, 2.74, 2.74, 2.76, 2.8, 3.15, 3.16, 3.17, 3.17, 3.21]}, "next_atom_beyond_those_A": 3.87, "Voronoi_volume_A3": 16.1}, "nearest_atom_to_that_site_now_A": 1.47, "Cl_to_that_A": 1.47, "over_the_lowest_form_eV": {"r²SCAN": 0.03}}, {"form": "D", "Cl": {"height_A": 0.83, "neighbours_A": {"W": [2.49, 2.52, 2.53, 2.6, 2.84, 2.91, 3.09]}, "next_atom_beyond_those_A": 3.35, "Voronoi_volume_A3": 19.2, "from_the_nearest_W_site_A": 1.44, "Bader_charge_e": -0.76}, "emptiest_W_site_before_it_was_emptied": {"height_A": 1.27, "neighbours_A": {"W": [2.72, 2.72, 2.72, 2.73, 2.74, 2.74, 2.76, 2.8, 3.15, 3.16, 3.17, 3.17, 3.21]}, "next_atom_beyond_those_A": 3.87, "Voronoi_volume_A3": 16.2}, "nearest_atom_to_that_site_now_A": 1.49, "Cl_to_that_A": 1.49, "over_the_lowest_form_eV": {"r²SCAN": 0.05}}, {"form": "E", "Cl": {"height_A": 1.25, "neighbours_A": {"W": [2.55, 2.63, 2.64, 2.67, 2.7, 2.88, 3.07, 3.23]}, "next_atom_beyond_those_A": 3.3, "Voronoi_volume_A3": 19.4, "from_the_nearest_W_site_A": 1.15, "Bader_charge_e": -0.74}, "emptiest_W_site_before_it_was_emptied": {"height_A": 1.27, "neighbours_A": {"W": [2.72, 2.72, 2.72, 2.73, 2.74, 2.74, 2.76, 2.8, 3.15, 3.16, 3.17, 3.17, 3.21]}, "next_atom_beyond_those_A": 3.87, "Voronoi_volume_A3": 16.2}, "nearest_atom_to_that_site_now_A": 1.59, "Cl_to_that_A": 1.59, "over_the_lowest_form_eV": {"r²SCAN": 0.13}}, {"form": "F", "Cl": {"height_A": 1.05, "neighbours_A": {"W": [2.35, 2.41, 2.52, 2.52, 2.55]}, "next_atom_beyond_those_A": 3.18, "Voronoi_volume_A3": 16.3, "from_the_nearest_W_site_A": 0.84, "Bader_charge_e": -0.86}, "emptiest_W_site_before_it_was_emptied": {"height_A": 1.12, "neighbours_A": {"W": [2.72, 2.72, 2.72, 2.73, 2.74, 2.74, 2.76, 2.8, 3.15, 3.16, 3.17, 3.17, 3.21]}, "next_atom_beyond_those_A": 3.87, "Voronoi_volume_A3": 16.1}, "nearest_atom_to_that_site_now_A": 2.61, "Cl_to_that_A": 3.19, "over_the_lowest_form_eV": {"r²SCAN": 1.4}}, {"form": "G", "Cl": {"height_A": 1.05, "neighbours_A": {"W": [2.35, 2.41, 2.52, 2.52, 2.55]}, "next_atom_beyond_those_A": 3.18, "Voronoi_volume_A3": 16.3, "from_the_nearest_W_site_A": 0.85, "Bader_charge_e": -0.86}, "emptiest_W_site_before_it_was_emptied": {"height_A": 1.12, "neighbours_A": {"W": [2.72, 2.72, 2.72, 2.73, 2.74, 2.74, 2.76, 2.8, 3.15, 3.16, 3.17, 3.17, 3.21]}, "next_atom_beyond_those_A": 3.87, "Voronoi_volume_A3": 16.1}, "nearest_atom_to_that_site_now_A": 2.61, "Cl_to_that_A": 3.18, "over_the_lowest_form_eV": {"r²SCAN": 1.41}}, {"form": "H", "Cl": {"height_A": 0.96, "neighbours_A": {"W": [2.39, 2.4, 2.47, 2.5]}, "next_atom_beyond_those_A": 2.85, "Voronoi_volume_A3": 16.5, "from_the_nearest_W_site_A": 0.66, "Bader_charge_e": -0.84}, "emptiest_W_site_before_it_was_emptied": {"height_A": 1.12, "neighbours_A": {"W": [2.72, 2.72, 2.72, 2.73, 2.74, 2.74, 2.76, 2.8, 3.15, 3.16, 3.17, 3.17, 3.21]}, "next_atom_beyond_those_A": 3.87, "Voronoi_volume_A3": 16.1}, "nearest_atom_to_that_site_now_A": 1.67, "Cl_to_that_A": 4.72, "host_atoms_well_off_their_sites": 1, "over_the_lowest_form_eV": {"r²SCAN": 1.63}}], "lowest_form_over_the_lowest_state_of_Cl_here_eV": {"r²SCAN": 1.57, "PBEsol": 1.79, "RPBE": 1.47}, "main_hops": [{"hop": 1, "between_forms": ["H", "B"], "atoms_that_move_A": [["W", 2.72], ["Cl", 2.11], ["W", 1.69]], "Cl_at_the_top": {"height_A": 0.64, "neighbours_A": {"W": [2.41, 2.46, 2.49, 2.53, 2.63]}, "next_atom_beyond_those_A": 3.14, "Voronoi_volume_A3": 16.9, "Bader_charge_e": -0.81}, "top_over_its_two_ends_eV": {"r²SCAN": [0.43, 2.03]}, "top_over_the_lowest_form_eV": {"r²SCAN": 2.06}}, {"hop": 2, "between_forms": ["one that isn't listed", "B"], "atoms_that_move_A": [["W", 2.79], ["Cl", 1.11]], "Cl_at_the_top": {"height_A": 0.64, "neighbours_A": {"W": [2.41, 2.45, 2.48, 2.54, 2.64]}, "next_atom_beyond_those_A": 3.13, "Voronoi_volume_A3": 16.9, "Bader_charge_e": -0.81}, "top_over_the_lowest_form_eV": {"r²SCAN": 2.06}}, {"hop": 3, "between_forms": ["one that isn't listed", "one that isn't listed"], "atoms_that_move_A": [["W", 2.5], ["Cl", 0.96]], "Cl_at_the_top": {"height_A": 0.98, "neighbours_A": {"W": [2.42, 2.47, 2.48, 2.49, 2.73]}, "next_atom_beyond_those_A": 3.07, "Voronoi_volume_A3": 16.9, "Bader_charge_e": -0.83}, "top_over_the_lowest_form_eV": {"r²SCAN": 2.34}}, {"hop": 4, "between_forms": ["one that isn't listed", "C"], "atoms_that_move_A": [["W", 2.5], ["Cl", 0.96]], "Cl_at_the_top": {"height_A": 0.98, "neighbours_A": {"W": [2.42, 2.47, 2.48, 2.49, 2.74]}, "next_atom_beyond_those_A": 3.07, "Voronoi_volume_A3": 16.9, "Bader_charge_e": -0.83}, "top_over_the_lowest_form_eV": {"r²SCAN": 2.34}}, {"hop": 5, "between_forms": ["F", "E"], "atoms_that_move_A": [["W", 2.5], ["Cl", 1.28]], "Cl_at_the_top": {"height_A": 1.14, "neighbours_A": {"W": [2.42, 2.48, 2.48, 2.49, 2.73]}, "next_atom_beyond_those_A": 3.06, "Voronoi_volume_A3": 16.9, "Bader_charge_e": -0.83}, "top_over_its_two_ends_eV": {"r²SCAN": [0.94, 2.22]}, "top_over_the_lowest_form_eV": {"r²SCAN": 2.35}}, {"hop": 6, "between_forms": ["G", "D"], "atoms_that_move_A": [["W", 2.5], ["Cl", 0.95]], "Cl_at_the_top": {"height_A": 1.14, "neighbours_A": {"W": [2.42, 2.48, 2.48, 2.49, 2.73]}, "next_atom_beyond_those_A": 3.07, "Voronoi_volume_A3": 16.9, "Bader_charge_e": -0.83}, "top_over_its_two_ends_eV": {"r²SCAN": [0.95, 2.31]}, "top_over_the_lowest_form_eV": {"r²SCAN": 2.35}}], "lowest_route_along_[1-12]": {"hops_in_a_repeat": 15, "repeat_A": {"[1-12]": 7.76, "[1-1-1]": 0.0}, "highest_hop": 6, "migration_barrier_eV": {"r²SCAN": 2.35, "PBEsol": 2.12, "RPBE": 2.14}}, "lowest_route_along_[1-1-1]": {"hops_in_a_repeat": 3, "repeat_A": {"[1-12]": 0.0, "[1-1-1]": 2.74}, "highest_hop": 2, "migration_barrier_eV": {"r²SCAN": 2.06, "PBEsol": 1.85, "RPBE": 1.89}}}, {"defect": "Cl as an interstitial, or on a site beside an interstitial W atom", "searched": {"PET-MAD": {"starts": 260, "forms": 67, "paths": 1219}, "r²SCAN": {"forms": 11, "paths": 15, "further_tops_looked_at": 75}}, "forms": [{"form": "A", "Cl": {"height_A": 0.41, "neighbours_A": {"W": [2.16, 2.2, 2.22, 2.3, 2.33, 2.59]}, "next_atom_beyond_those_A": 3.05, "Voronoi_volume_A3": 11.8, "from_the_nearest_W_site_A": 1.67, "Bader_charge_e": -1.21}, "over_the_lowest_form_eV": {"r²SCAN": 0.0}}, {"form": "B", "Cl": {"height_A": 0.25, "neighbours_A": {"W": [2.16, 2.2, 2.22, 2.31, 2.33, 2.59]}, "next_atom_beyond_those_A": 3.05, "Voronoi_volume_A3": 11.8, "from_the_nearest_W_site_A": 1.69, "Bader_charge_e": -1.21}, "over_the_lowest_form_eV": {"r²SCAN": 0.01}}, {"form": "C", "Cl": {"height_A": 0.25, "neighbours_A": {"W": [2.16, 2.2, 2.22, 2.3, 2.33, 2.59]}, "next_atom_beyond_those_A": 3.05, "Voronoi_volume_A3": 11.8, "from_the_nearest_W_site_A": 1.69, "Bader_charge_e": -1.21}, "over_the_lowest_form_eV": {"r²SCAN": 0.01}}], "lowest_form_over_the_lowest_state_of_Cl_here_eV": {"r²SCAN": 1.84, "PBEsol": 1.87, "RPBE": 1.94}, "main_hops": [{"hop": 1, "between_forms": ["one that isn't listed", "one that isn't listed"], "atoms_that_move_A": [["Cl", 1.02]], "Cl_at_the_top": {"height_A": 0.46, "neighbours_A": {"W": [2.17, 2.17, 2.17, 2.4, 2.4]}, "next_atom_beyond_those_A": 2.95, "Voronoi_volume_A3": 13.0, "Bader_charge_e": -1.06}, "top_over_the_lowest_form_eV": {"r²SCAN": 1.52}}, {"hop": 2, "between_forms": ["one that isn't listed", "A"], "atoms_that_move_A": [["Cl", 1.42]], "Cl_at_the_top": {"height_A": 0.03, "neighbours_A": {"W": [2.14, 2.15, 2.24, 2.3, 2.31, 2.64]}, "next_atom_beyond_those_A": 3.27, "Voronoi_volume_A3": 11.9, "Bader_charge_e": -1.16}, "top_over_the_lowest_form_eV": {"r²SCAN": 1.53}}, {"hop": 3, "between_forms": ["one that isn't listed", "one that isn't listed"], "atoms_that_move_A": [["Cl", 1.43]], "Cl_at_the_top": {"height_A": 0.02, "neighbours_A": {"W": [2.14, 2.15, 2.24, 2.29, 2.32, 2.63]}, "next_atom_beyond_those_A": 3.27, "Voronoi_volume_A3": 11.9, "Bader_charge_e": -1.16}, "top_over_the_lowest_form_eV": {"r²SCAN": 1.53}}, {"hop": 4, "between_forms": ["B", "C"], "atoms_that_move_A": [["Cl", 3.03]], "Cl_at_the_top": {"height_A": 0.01, "neighbours_A": {"W": [2.14, 2.15, 2.17, 2.28, 2.53]}, "next_atom_beyond_those_A": 2.93, "Voronoi_volume_A3": 12.6, "Bader_charge_e": -1.09}, "top_over_its_two_ends_eV": {"r²SCAN": [1.58, 1.58]}, "top_over_the_lowest_form_eV": {"r²SCAN": 1.59}}], "lowest_route_along_[1-12]": {"hops_in_a_repeat": 7, "repeat_A": {"[1-12]": 7.76, "[1-1-1]": 2.74}, "highest_hop": 4, "migration_barrier_eV": {"r²SCAN": 1.59, "PBEsol": 1.63, "RPBE": 1.47}}, "lowest_route_along_[1-1-1]": {"hops_in_a_repeat": 7, "repeat_A": {"[1-12]": 7.76, "[1-1-1]": 2.74}, "highest_hop": 4, "migration_barrier_eV": {"r²SCAN": 1.59, "PBEsol": 1.63, "RPBE": 1.47}}}], "result": {"in the perfect crystal": {"carried_in_r²SCAN_by": "Cl as an interstitial, or on a site beside an interstitial W atom", "activation_energy_eV": {"r²SCAN": 3.98, "PBEsol": 4.02, "RPBE": 3.87}}, "along [1-12]": {"carried_in_r²SCAN_by": "Cl as an interstitial, or on a site beside an interstitial W atom", "activation_energy_eV": {"r²SCAN": 3.44, "PBEsol": 3.5, "RPBE": 3.41}}, "along [1-1-1]": {"carried_in_r²SCAN_by": "Cl as an interstitial, or on a site beside an interstitial W atom", "activation_energy_eV": {"r²SCAN": 3.44, "PBEsol": 3.5, "RPBE": 3.36}}, "segregation_energy_eV_negative_if_bound": {"r²SCAN": -0.78, "PBEsol": -0.62, "RPBE": -0.68}, "easiest_top_over_the_lowest_state_in_the_perfect_crystal_eV": {"r²SCAN": 2.66, "PBEsol": 2.87, "RPBE": 2.69}, "easiest_direction_less_the_perfect_crystal_eV": {"r²SCAN": -0.54, "PBEsol": -0.53, "RPBE": -0.51}, "agreement": "The methods agree on the sign. In r²SCAN, PBEsol and RPBE the activation energy is lower along the boundary. They span 0.03 eV, or 6% of the largest.", "with_the_segregation_energy_counted": {"about": "That difference plus the segregation energy is the change in the activation energy of the flux of Cl, while it's dilute and in equilibrium with the perfect crystal. A strongly bound one soon fills its sites, and then gains less.", "easiest_direction_less_the_perfect_crystal_eV": {"r²SCAN": -1.32, "PBEsol": -1.15, "RPBE": -1.19}, "agreement": "The methods agree on the sign. In r²SCAN, PBEsol and RPBE that flux has a lower activation energy along the boundary. They span 0.17 eV, or 13% of the largest."}, "log10_rates": {"about": "The common logarithm of (kT/h) exp(−E/kT), per second, with that activation energy as E. The prefactor is assumed, and entropies and correlation are left out, so it may be off by a few powers of ten.", "at_100_C": {"easiest direction": {"r²SCAN": -33.6, "PBEsol": -34.4, "RPBE": -32.5, "spread": 1.9}, "perfect crystal": {"r²SCAN": -40.9, "PBEsol": -41.4, "RPBE": -39.4, "spread": 2.0}}, "at_400_C": {"easiest direction": {"r²SCAN": -12.6, "PBEsol": -13.1, "RPBE": -12.0, "spread": 1.1}, "perfect crystal": {"r²SCAN": -16.7, "PBEsol": -17.0, "RPBE": -15.8, "spread": 1.2}}}}, "structures": {"of": "Cl as an interstitial, or on a site beside an interstitial W atom, at the boundary, relaxed in r²SCAN", "cell_A": [[7.7624, 5.4888, 0.0], [-7.7624, 5.4888, 0.0], [3.8812, 0.0, 29.2921]], "boundary_at_z_A": 14.65, "symbols": "W W W W W W W W W W W W W W W W W W W W W W W W W W W W W W W W W W W W W W W W W W W W W W W W W W W W W W W W W W W W W W W W W W W W W W W W W W W W W W W W W W W W W W W W W W W W W W W W W W W W W W W W W W W W W W W W W W W W W W W W W W W W W W W W W W W W W W W W W W W W W W W W W W W W W W W W W W W W Cl", "lowest_form_A": [[10.36, 1.82, 26.9], [5.17, 0.93, 26.9], [7.76, 0.0, 26.98], [3.88, 0.0, 29.22], [6.48, 0.93, 29.29], [9.05, 1.82, 29.29], [10.36, 4.56, 26.9], [5.17, 3.67, 26.9], [7.76, 2.74, 26.98], [3.88, 2.74, 29.22], [6.48, 3.67, 29.29], [9.05, 4.56, 29.29], [10.36, 7.31, 26.9], [5.17, 6.42, 26.9], [7.76, 5.49, 26.98], [3.88, 5.49, 29.22], [6.48, 6.42, 29.29], [9.05, 7.31, 29.29], [10.36, 10.05, 26.9], [5.17, 9.16, 26.9], [7.76, 8.23, 26.98], [3.88, 8.23, 29.22], [6.48, 9.16, 29.29], [9.05, 10.05, 29.29], [1.29, 1.84, 2.2], [6.47, 0.93, 2.2], [3.88, 0.01, 2.21], [7.76, 0.02, 4.42], [5.17, 1.85, 4.43], [2.58, 0.94, 4.43], [6.46, 0.95, 6.66], [1.28, 1.86, 6.66], [3.87, 0.03, 6.66], [2.57, 0.96, 8.9], [5.16, 1.87, 8.9], [7.75, 0.04, 8.9], [3.87, 0.04, 11.13], [6.46, 0.98, 11.14], [9.04, 1.88, 11.14], [5.18, 1.88, 13.37], [2.64, 1.05, 13.32], [7.76, 0.08, 13.43], [3.93, -0.04, 15.72], [9.06, 0.85, 15.78], [6.49, 1.78, 15.77], [2.61, 1.81, 18.0], [5.18, 0.88, 17.98], [7.77, -0.05, 18.01], [3.89, -0.03, 20.23], [6.46, 1.79, 20.24], [9.06, 0.88, 20.24], [5.18, 0.9, 22.47], [10.36, 1.81, 22.47], [7.77, -0.02, 22.48], [3.88, -0.01, 24.69], [9.06, 0.9, 24.7], [6.47, 1.82, 24.7], [1.29, 4.58, 2.2], [6.47, 3.67, 2.2], [3.88, 2.76, 2.21], [7.76, 2.76, 4.42], [5.17, 4.59, 4.43], [2.58, 3.68, 4.43], [6.46, 3.68, 6.66], [1.28, 4.61, 6.66], [3.87, 2.77, 6.66], [2.57, 3.7, 8.9], [5.16, 4.61, 8.88], [7.75, 2.79, 8.9], [3.86, 2.79, 11.11], [6.45, 3.72, 11.13], [9.03, 4.62, 11.13], [5.09, 4.59, 13.35], [2.57, 3.72, 13.36], [7.74, 2.78, 13.44], [3.88, 2.7, 15.7], [9.11, 3.47, 15.98], [6.47, 4.52, 15.77], [2.6, 4.54, 17.99], [5.18, 3.62, 17.98], [7.75, 2.68, 18.05], [3.89, 2.72, 20.23], [6.48, 4.54, 20.24], [9.06, 3.63, 20.25], [5.18, 3.64, 22.47], [10.36, 4.55, 22.47], [7.77, 2.72, 22.48], [3.88, 2.73, 24.69], [9.06, 3.65, 24.7], [6.47, 4.56, 24.7], [1.29, 7.33, 2.2], [6.47, 6.42, 2.19], [3.88, 5.5, 2.21], [7.76, 5.51, 4.42], [5.17, 7.34, 4.43], [2.58, 6.43, 4.43], [6.46, 6.43, 6.65], [1.28, 7.35, 6.66], [3.87, 5.52, 6.66], [2.56, 6.44, 8.88], [5.16, 7.36, 8.85], [7.75, 5.53, 8.89], [3.85, 5.53, 11.1], [6.4, 6.48, 11.04], [9.03, 7.37, 11.13], [5.14, 7.36, 13.36], [2.58, 6.42, 13.37], [7.4, 5.75, 13.26], [3.9, 5.45, 15.7], [9.03, 6.48, 15.85], [6.47, 7.28, 15.78], [2.62, 7.26, 18.03], [5.19, 6.36, 18.0], [7.78, 5.44, 18.01], [3.89, 5.45, 20.23], [6.48, 7.28, 20.23], [9.06, 6.38, 20.24], [5.18, 6.39, 22.47], [10.35, 7.3, 22.47], [7.77, 5.47, 22.48], [3.88, 5.48, 24.69], [9.05, 6.39, 24.7], [6.47, 7.31, 24.7], [1.29, 10.07, 2.2], [6.47, 9.16, 2.2], [3.88, 8.24, 2.21], [7.76, 8.25, 4.42], [5.17, 10.08, 4.43], [2.58, 9.17, 4.43], [6.46, 9.18, 6.66], [1.28, 10.1, 6.66], [3.87, 8.27, 6.65], [2.57, 9.19, 8.89], [5.16, 10.11, 8.88], [7.75, 8.28, 8.88], [3.89, 8.26, 11.05], [6.46, 9.21, 11.12], [9.04, 10.11, 11.13], [5.21, 10.14, 13.36], [2.83, 9.03, 13.27], [7.74, 8.37, 13.42], [3.93, 8.18, 15.75], [9.05, 9.13, 15.76], [6.49, 10.01, 15.78], [2.61, 10.04, 18.03], [5.19, 9.11, 18.01], [7.77, 8.2, 18.02], [3.89, 8.2, 20.23], [6.47, 10.03, 20.24], [9.06, 9.12, 20.23], [5.18, 9.13, 22.47], [10.35, 10.04, 22.47], [7.77, 8.21, 22.48], [3.88, 8.22, 24.69], [9.06, 9.14, 24.7], [6.47, 10.05, 24.7], [1.33, -0.65, 14.23]], "top_of_the_easiest_route_A": [[10.36, 1.82, 26.9], [5.17, 0.93, 26.9], [7.76, 0.0, 26.98], [3.88, 0.0, 29.22], [6.48, 0.93, 29.29], [9.05, 1.82, 29.29], [10.36, 4.56, 26.9], [5.17, 3.67, 26.9], [7.76, 2.74, 26.98], [3.88, 2.74, 29.22], [6.48, 3.67, 29.29], [9.05, 4.56, 29.29], [10.36, 7.31, 26.9], [5.17, 6.42, 26.9], [7.76, 5.49, 26.98], [3.88, 5.49, 29.22], [6.48, 6.42, 29.29], [9.05, 7.31, 29.29], [10.36, 10.05, 26.9], [5.17, 9.16, 26.9], [7.76, 8.23, 26.98], [3.88, 8.23, 29.22], [6.48, 9.16, 29.29], [9.05, 10.05, 29.29], [1.28, 1.83, 2.19], [6.46, 0.92, 2.19], [3.87, 0.0, 2.21], [7.75, 0.01, 4.41], [5.16, 1.84, 4.42], [2.57, 0.92, 4.42], [6.45, 0.92, 6.64], [1.26, 1.84, 6.64], [3.86, 0.01, 6.64], [2.55, 0.93, 8.85], [5.15, 1.85, 8.87], [7.74, 0.02, 8.88], [3.87, -0.01, 11.04], [6.46, 0.93, 11.1], [9.02, 1.84, 11.13], [5.21, 1.94, 13.2], [2.34, 0.85, 12.94], [7.72, 0.01, 13.44], [3.96, -0.31, 16.01], [9.04, 0.92, 15.76], [6.5, 1.79, 15.78], [2.62, 1.82, 18.02], [5.21, 0.91, 18.03], [7.79, -0.01, 18.02], [3.91, -0.01, 20.25], [6.49, 1.82, 20.25], [9.08, 0.91, 20.25], [5.19, 0.91, 22.48], [10.36, 1.82, 22.48], [7.78, -0.0, 22.48], [3.89, -0.0, 24.69], [9.06, 0.91, 24.71], [6.48, 1.83, 24.71], [1.28, 4.58, 2.19], [6.46, 3.66, 2.19], [3.87, 2.75, 2.21], [7.75, 2.75, 4.41], [5.16, 4.58, 4.42], [2.57, 3.67, 4.42], [6.45, 3.67, 6.65], [1.27, 4.59, 6.64], [3.86, 2.76, 6.64], [2.55, 3.68, 8.87], [5.15, 4.59, 8.88], [7.73, 2.75, 8.88], [3.83, 2.78, 11.07], [6.44, 3.69, 11.11], [8.99, 4.54, 11.07], [5.14, 4.61, 13.36], [2.56, 3.72, 13.33], [7.76, 2.76, 13.43], [3.98, 3.02, 15.89], [9.05, 3.65, 15.77], [6.52, 4.56, 15.78], [2.61, 4.59, 18.02], [5.23, 3.68, 18.06], [7.79, 2.73, 18.01], [3.9, 2.74, 20.25], [6.5, 4.57, 20.26], [9.07, 3.64, 20.26], [5.19, 3.66, 22.48], [10.37, 4.57, 22.48], [7.78, 2.74, 22.49], [3.89, 2.74, 24.69], [9.06, 3.66, 24.71], [6.48, 4.57, 24.71], [1.28, 7.32, 2.19], [6.46, 6.41, 2.19], [3.87, 5.49, 2.21], [7.75, 5.5, 4.41], [5.16, 7.32, 4.42], [2.57, 6.41, 4.42], [6.44, 6.41, 6.64], [1.27, 7.33, 6.65], [3.86, 5.5, 6.65], [2.56, 6.42, 8.89], [5.14, 7.33, 8.88], [7.72, 5.5, 8.87], [3.85, 5.51, 11.11], [6.42, 6.43, 11.12], [8.96, 7.38, 11.0], [5.15, 7.34, 13.36], [2.58, 6.43, 13.36], [7.67, 5.48, 13.41], [3.9, 5.55, 15.7], [9.08, 6.42, 15.75], [6.52, 7.28, 15.77], [2.61, 7.3, 18.01], [5.21, 6.4, 18.01], [7.8, 5.49, 18.0], [3.9, 5.48, 20.24], [6.5, 7.3, 20.25], [9.08, 6.4, 20.24], [5.19, 6.4, 22.48], [10.36, 7.31, 22.48], [7.78, 5.48, 22.49], [3.89, 5.48, 24.69], [9.06, 6.4, 24.71], [6.48, 7.32, 24.71], [1.28, 10.07, 2.19], [6.46, 9.15, 2.19], [3.87, 8.24, 2.21], [7.75, 8.24, 4.41], [5.16, 10.07, 4.42], [2.57, 9.16, 4.42], [6.44, 9.16, 6.64], [1.26, 10.07, 6.64], [3.86, 8.24, 6.65], [2.56, 9.15, 8.88], [5.15, 10.07, 8.87], [7.71, 8.26, 8.86], [3.85, 8.25, 11.11], [6.43, 9.17, 11.14], [9.02, 10.09, 11.13], [5.13, 10.06, 13.36], [2.56, 9.13, 13.35], [7.76, 8.25, 13.43], [3.9, 8.16, 15.71], [9.05, 9.19, 15.78], [6.52, 10.0, 15.79], [2.59, 10.02, 18.06], [5.23, 9.09, 18.06], [7.81, 8.22, 18.01], [3.9, 8.22, 20.25], [6.5, 10.05, 20.25], [9.08, 9.14, 20.24], [5.2, 9.14, 22.48], [10.36, 10.06, 22.48], [7.78, 8.23, 22.48], [3.89, 8.23, 24.69], [9.06, 9.14, 24.71], [6.48, 10.06, 24.71], [3.56, 1.3, 14.64]]}, "run_times": ["search for forms and paths on the learned potential PET-MAD, 38 runs (127 to 157 atoms): 1 to 2,964 s each on 8 vCPUs (AMD EPYC, AMD EPYC 9755, Intel Xeon).", "search for forms and paths on the learned potential PET-MAD, 2 runs (155 to 157 atoms): 7,609 to 9,167 s each on 16 vCPUs (AMD EPYC 9755).", "force constants on the learned potential PET-MAD, from which DFT's optimiser starts, 30 runs (155 to 157 atoms): 47 to 362 s each on 8 vCPUs (AMD EPYC 9755).", "r²SCAN relaxations of forms, paths and saddles in the DFT code, 41 runs (155 to 157 atoms): 12 to 223 s each on one H100.", "r²SCAN single point, with a search for lower electronic states, in the DFT code, 24 runs (127 to 157 atoms): 34 to 60 s each on one H100.", "PBEsol stresses of the perfect crystal, for its lattice, in the DFT code (1 atoms): 4 s on 16 vCPUs (AMD EPYC).", "PBEsol single point, with a search for lower electronic states, in the DFT code, 13 runs (128 to 157 atoms): 17 to 39 s each on one H100.", "RPBE stresses of the perfect crystal, for its lattice, in the DFT code (1 atoms): 5 s on 16 vCPUs (AMD EPYC).", "RPBE single point, with a search for lower electronic states, in the DFT code, 13 runs (129 to 157 atoms): 19 to 32 s each on one H100.", "r²SCAN relaxations of forms, paths and saddles in the DFT code, 6 runs (127 to 129 atoms): 148 to 515 s each on 8 vCPUs (AMD EPYC).", "r²SCAN single point, with a search for lower electronic states, in the DFT code, 3 runs (127 to 128 atoms): 29 to 37 s each on one H200.", "RPBE single point, with a search for lower electronic states, in the DFT code, 4 runs (127 to 129 atoms): 17 to 20 s each on one H200.", "PBEsol single point, with a search for lower electronic states, in the DFT code, 4 runs (127 to 129 atoms): 14 to 19 s each on one H200.", "r²SCAN single point, with a search for lower electronic states, in the DFT code, 3 runs (128 to 129 atoms): 262 to 269 s each on 16 vCPUs (AMD EPYC).", "PBEsol single point, with a search for lower electronic states, in the DFT code (128 atoms): 101 s on 16 vCPUs (AMD EPYC).", "RPBE single point, with a search for lower electronic states, in the DFT code (128 atoms): 89 s on 16 vCPUs (AMD EPYC)."]}